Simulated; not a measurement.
{"formula": "NdCoSb2", "space_group": "P4/nmm", "property": "orbital make-up of the electronic states", "method": {"name": "r²SCAN, with Löwdin's projections of the states", "program": "our DFT code", "known_error": "In our tests on 61 crystals, our DFT code and VASP agreed within 0.05 eV on a centre and 1 point on a share nine times in ten, but another choice of orbitals often changes a share by 10 to 60% of itself, and typically moves a centre by 0.1 eV, or by 0.3 for an early metal's d and 0.7 for a metal's p."}, "notes": ["Our DFT code projects the states on free atoms' orbitals, made orthogonal by Löwdin's method, and our own script averages over energy, so counts and shares are approximate.", "A shell's centre is the mean energy of the middle 80% of its filled states, over all its element's atoms, and its marks are the means around their 10% and 90% points. Its count includes its share of the bonds, so a formally empty shell has one too.", "Energies are from the Fermi level, and states are counted down to −12 eV, or −17 for Nd 5d, Sb 5s and Sb 5p. A shell may have gaps between its marks, so its centre is a mean and needn't be a level. Weight in a distant band can pull a mark far out, and the centre too.", "Densities of states are of both spins, and are converged to about 5%, except beside narrow peaks and in dips. Those at the Fermi level are averaged over about 0.1 eV, so beside a steep edge they take in its tail.", "The rest of the states lies in shells that aren't named, such as most elements' outer s, or in no orbital, as between the atoms. Most metals' empty p shells aren't projected on, so their neighbours' counts and shares take in part of that weight.", "The d shell of Nd is wide enough to take in part of the neighbours' states, so its weight in the filled states and at the Fermi level can be too high.", "These states are calculated without spin–orbit coupling, which would split Sb 5p.", "The remaining notes are on the crystal's structure and ground state.", "Nd is calculated as trivalent, with its 4f electrons held in the core, so their moment and levels are left out. Its PAW file is pslibrary's, regenerated with an added f projector that was set by agreement with VASP.", "r²SCAN puts the magnetic metals Cr, Fe and Co too low in energy beside many of their compounds, so one that has been made can seem unstable, most of all where that element is among its competing phases.", "The ground state's values with spin–orbit coupling are our DFT code's without it, plus the changes that VASP finds in r²SCAN, since our DFT code can't add it with our PAW files that hold 4f electrons in the core.", "r²SCAN can give a metal moments that are too large, or that the real one lacks, and can choose the wrong order."], "caution": "The crystal's structure or ground state is in some doubt; see the notes after the results.", "values": {"filled_shells": {"Nd 5d": {"electrons_per_atom": 2.3, "centre_eV": -2.62, "lower_mark_eV": null, "upper_mark_eV": -0.5}, "Co 3d": {"electrons_per_atom": 7.9, "centre_eV": -1.97, "lower_mark_eV": -3.7, "upper_mark_eV": -0.6}, "Sb 5s": {"electrons_per_atom": 1.6, "centre_eV": -9.7, "lower_mark_eV": -11.1, "upper_mark_eV": -5.3}, "Sb 5p": {"electrons_per_atom": 3.5, "centre_eV": -3.2, "lower_mark_eV": -5.6, "upper_mark_eV": -1.1}}, "states_at_the_fermi_level_per_eV_per_atom": 0.39, "mean_states_per_eV_per_atom_in_ranges_from_the_fermi_level": {"−1.5 to 0 eV": 0.84, "−0.3 to 0 eV": 0.51, "0 to 0.3 eV": 0.33, "0 to 1.5 eV": 0.46}, "shares_at_the_fermi_level_percent": {"Co 3d": 37, "Sb 5p": 32, "Nd 5d": 21, "Sb 5s": 4, "the rest": 6}, "states_at_the_fermi_level_per_eV_per_atom_of_its_element": {"Nd 5d": 0.32, "Co 3d": 0.57, "Sb 5s": 0.028, "Sb 5p": 0.25}}, "structure": {"origin_choice": 2, "cell": {"a": 4.385, "c": 9.85}, "sites": [["Nd", "2c", 0.25, 0.25, 0.2397], ["Co", "2a", 0.75, 0.25, 0], ["Sb", "2b", 0.75, 0.25, 0.5], ["Sb", "2c", 0.25, 0.25, 0.8676]], "relaxed_in": "r²SCAN", "starting_structure": "a calculated one from the Materials Project"}, "ground_state": {"method": "r²SCAN", "program": "our DFT code", "energy_above_hull_meV_per_atom": 87, "magnetic_order_without_4f_moments": "antiferromagnetic"}, "notes_on_the_results": {"notes": ["Part of Nd 5d lies far down, among the s bands, which pull its lower mark down to −7.9 eV, so that isn't given as a value.", "Within 1.5 eV of the Fermi level the density of states, per eV and atom and averaged over about 0.1 eV, is highest (1.13) at −0.95 eV. Within 1.5 eV of the Fermi level it is lowest (0.27) at the upper end of that range.", "The remaining notes are on the crystal's structure and ground state.", "In its magnetic order, a distortion strains the crystal by up to 0.2% and shifts atoms by up to 0.04 Å, which is averaged out in the structure that is given."]}, "run_times": {"this_property": ["Our DFT code, r²SCAN single point with density of states (32 atoms, 72 k-points, 462-point k-mesh for the density of states, spin-polarised): 5.6 min on 16 vCPUs (AMD EPYC)."]}}